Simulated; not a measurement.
{"formula": "AgGa(SeO4)2", "space_group": "C2/m", "property": "lattice thermal conductivity", "of": {"temperature_K": 600}, "method": {"name": "the phonons' Boltzmann equation with three-phonon, four-phonon and isotope scattering, and wave-like tunnelling between branches, on forces from r²SCAN", "program": "The DFT code, phono3py 4.13 and FourPhonon 1.3, with our own scripts for the force constants", "known_error": "In our tests near 300 K, some in PBEsol, crystals that were too anharmonic for this method or had imaginary modes came out at 0.3 to 4 times the measured value."}, "notes": ["The crystal is taken as perfectly ordered, and any mixing of its elements on one kind of site, as in a solid solution, would usually lower the conductivity, and greatly if their masses differ widely.", "An element's sites are numbered in the order in which the structure lists them.", "Wavevectors q are in the reciprocal axes of the conventional cell.", "The remaining notes are on the crystal's structure and ground state.", "r²SCAN puts Cu's and Ag's filled d levels too high, so such a compound's gap is typically 0.8 to 1.5 eV too narrow, and can close."], "caution": "Some of these results are doubtful; see the notes after them.", "values": {"conductivity_W_per_m_K": null}, "structure": {"cell": {"a": 8.141, "b": 5.401, "c": 7.264, "beta": 87.43}, "sites": [["Ag", "2a", 0, 0, 0], ["Ga", "2c", 0, 0, 0.5], ["Se", "4i", 0.365, 0, 0.2829], ["O", "4i", 0.2361, 0, 0.4649], ["O", "4i", 0.2873, 0, 0.083], ["O", "8j", 0.0144, 0.2518, 0.699]], "relaxed_in": "r²SCAN", "starting_structure": "a calculated one, made by putting other elements into a structure from the Materials Project or the Crystallography Open Database and relaxing it with the learned potential PET-OMat"}, "ground_state": {"method": "r²SCAN", "program": "dft", "energy_above_hull_meV_per_atom": 0, "magnetic_order": "none"}, "notes_on_the_results": {"notes": ["The conductivity isn't settled, since at 600 K the calculated widths of its phonons are on average 14.0% of their frequencies, and we trust this perturbation theory only up to 8%. Without four-phonon scattering, whose calculated rates are unsure once they are so high, the mean width would be 7.1%. The fitted force constants give no imaginary phonon.", "The solution itself came to 0.89 W/(m K), as a mean over directions. That and the figures below may be far off, and count as no values. In our tests, crystals that were too anharmonic mostly came out at 0.4 to 0.9 times their measured conductivities, but CuI at 4 times. The force constants were fitted to the forces in 118 randomly displaced supercells, with Born charges found by perturbation theory with r²SCAN.", "By direction, the solution came to 0.76 W/(m K) along a, 1.25 along b and 0.67 along c, and its principal values are 0.63, 0.80 and 1.25. The lowest lies 29° from the normal to a and b.", "The heat capacity is 2.83 MJ/(m³ K). In displacements as large as classical thermal motion's, the cubic forces are 22% of the harmonic ones. The strongest bonds set that figure, which says little of a loosely held atom. Over all the modes, most of which carry little heat, the phonons' widths are on average 14.0% of their frequencies, and would be 7.1% without four-phonon scattering. Four-phonon collisions make 39% of the scattering of those that carry the heat.", "Half of the heat is carried by phonons below 99 cm⁻¹, and nine tenths below 397, in a spectrum that reaches 965 and whose widest gap runs from 535 to 755. Half is carried by free paths of over 0.61 nm, in modes that hold 5.6% of the heat capacity. Half is carried by phonons that are faster than 1.9 km/s, and half by those that live longer than 0.31 ps. These medians follow whichever modes still carry the heat, so more scattering can raise them.", "By frequency, in steps of 100 cm⁻¹ from zero, the shares of the heat are 50, 23, 10, 7, 3, 1, 0 and 1%, with 4% above 800. By branch, counted from the lowest at each wavevector, the first 6 carry 13, 14, 11, 5, 5 and 4%, and the other 30 together 47%.", "These are the 8 modes with the largest shares of the heat on this mesh of 630 wavevectors, each with its number of equivalent wavevectors, its frequency, speed and lifetime, and their joint share: branch 3 at q = (0, 0, 1/7), ×2, 25 cm⁻¹, 4.0 km/s, 6.1 ps, 3.5%; branch 2 at q = (0, 1/9, 1/7), ×4, 25 cm⁻¹, 2.4 km/s, 4.2 ps, 1.6%; branch 1 at q = (0, 1/9, 0), ×2, 16 cm⁻¹, 2.5 km/s, 6.7 ps, 1.6%; branch 2 at q = (0, 1/9, 0), ×2, 21 cm⁻¹, 2.9 km/s, 4.7 ps, 1.6%; branch 2 at q = (1/5, 1/9, 0), ×4, 29 cm⁻¹, 2.5 km/s, 2.7 ps, 1.3%; branch 2 at q = (0, 0, 1/7), ×2, 16 cm⁻¹, 2.6 km/s, 4.3 ps, 1.1%; branch 1 at q = (0, 1/9, 1/7), ×4, 20 cm⁻¹, 2.3 km/s, 3.0 ps, 1.1%; branch 3 at q = (0, 1/9, 0), ×2, 39 cm⁻¹, 4.4 km/s, 1.3 ps, 1.0%. The modes nearest Γ also stand for the longer waves that the mesh misses, so their shares, and those of the lowest frequencies, depend on the mesh. The four-phonon rates are sampled at random, so the lifetime and share of a mode that is scattered mostly that way can be far off.", "It would be 44% higher without four-phonon scattering, the same with one isotope of each element, and 1% lower by relaxation times, which treat every collision as resisting the flow. Tunnelling between modes gives 58% of it, or 0.52 W/(m K), which is left out of the shares of the heat above. Our own correction for the longest sound waves, which phono3py's mesh samples poorly, gives 3% of the conductivity. In grains of 100 nm, whose walls scatter every phonon, it is 0.88 W/(m K), or 99% as much. That includes 0.52 W/(m K) of tunnelling, which was calculated again with the walls' scattering added to the modes' widths. Of the heat in those grains, tunnelling aside, half is carried below 102 cm⁻¹ and nine tenths below 406, and the lowest three branches carry 37%. With tunnelling, the conductivity within such a grain is 0.75 W/(m K) along a, 1.23 along b and 0.66 along c. Tunnelling isn't calculated again for the mean values without four-phonon scattering and with one isotope of each element, but is held at 0.52 W/(m K).", "By the fitted force constants, the lowest optical mode at Γ is 49 cm⁻¹, moving the atoms mostly along b, with 73% of its kinetic energy on Ag and 14% on O; and the lowest mode of the waves that double the cell, at q = (1, 0, 1/2), is 24 cm⁻¹, moving the atoms mostly along b, with 73% of its kinetic energy on Ag and 23% on O (19% on O3). Under 40 cm⁻¹ the fit can be off by tens of cm⁻¹, and can hide a weak instability. A mode can be low because its atoms are heavy, so these shares needn't show which atom is held most loosely.", "At 600 K its phonons are strongly damped. Heat then also shifts their frequencies, which is left out, and can change the value by a third or more.", "A separate calculation of its harmonic spectrum, by frozen waves, found no imaginary mode at its own wavevectors."]}, "run_times": {"this_property": ["Drawing of randomly displaced supercells: 2 s on 4 vCPUs (AMD EPYC).", "r²SCAN single point, 80 runs: from 6 s (48 atoms, 12 k-points) to 27 s (60 atoms, 3×3×3 k-mesh) on 16 vCPUs (AMD EPYC), summing to 15 min.", "r²SCAN single point, 42 runs: from 14 s (36 atoms, 2×2×2 k-mesh) to 29 s (36 atoms, 16 k-points) on 4 vCPUs (AMD EPYC), summing to 15 min.", "r²SCAN DFPT permittivity and Born charges with their ground state (12 atoms, 96 k-points, further k-points of its own for the field's response): 29 s on 16 vCPUs (AMD EPYC).", "phono3py and FourPhonon, phonon Boltzmann transport with three-phonon scattering and randomly sampled four-phonon processes, after a fit of force constants to given forces (12 atoms, 630 three-phonon q-points): 5.0 min on 16 vCPUs (AMD EPYC).", "Together these used 6.6 vCPU-hours."]}}